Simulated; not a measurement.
{"formula": "Mg4PdPt3", "space_group": "R-3m", "property": "orbital make-up of the electronic states", "method": {"name": "r²SCAN, with Löwdin's projections of the states", "program": "our DFT code", "known_error": "In our tests on 61 crystals, our DFT code and VASP agreed within 0.05 eV on a centre and 1 point on a share nine times in ten, but another choice of orbitals often changes a share by 10 to 60% of itself, and typically moves a centre by 0.1 eV, or by 0.3 for an early metal's d and 0.7 for a metal's p."}, "notes": ["Our DFT code projects the states on free atoms' orbitals, made orthogonal by Löwdin's method, and our own script averages over energy, so counts and shares are approximate.", "A shell's centre is the mean energy of the middle 80% of its filled states, over all its element's atoms, and its marks are the means around their 10% and 90% points. Its count includes its share of the bonds, so a formally empty shell has one too.", "Energies are from the Fermi level, and states are counted down to −12 eV. A shell may have gaps between its marks, so its centre is a mean and needn't be a level. Weight in a distant band can pull a mark far out, and the centre too.", "Densities of states are of both spins, and are converged to about 5%, except beside narrow peaks and in dips. Those at the Fermi level are averaged over about 0.1 eV, so beside a steep edge they take in its tail.", "These states are calculated without spin–orbit coupling, which would split Pt 5d."], "caution": "Some of these results are doubtful; see the notes after them.", "values": {"filled_shells": {"Pd 4d": {"electrons_per_atom": 9.6, "centre_eV": -3.24, "lower_mark_eV": -4.7, "upper_mark_eV": -2.0}, "Pt 5d": {"electrons_per_atom": 9.4, "centre_eV": -3.38, "lower_mark_eV": -4.9, "upper_mark_eV": -2.0}}, "states_at_the_fermi_level_per_eV_per_atom": 0.37, "mean_states_per_eV_per_atom_in_ranges_from_the_fermi_level": {"−1.5 to 0 eV": 0.28, "−0.3 to 0 eV": 0.36, "0 to 0.3 eV": 0.35, "0 to 1.5 eV": 0.29}, "shares_at_the_fermi_level_percent": {"Pt 5d": 30, "Pd 4d": 10, "the rest": 60}, "states_at_the_fermi_level_per_eV_per_atom_of_its_element": {"Pd 4d": 0.31, "Pt 5d": 0.3}}, "structure": {"cell": {"a": 4.442, "c": 21.745}, "sites": [["Mg", "6c", 0, 0, 0.1251], ["Mg", "6c", 0, 0, 0.3751], ["Pd", "3a", 0, 0, 0], ["Pt", "3b", 0, 0, 0.5], ["Pt", "6c", 0, 0, 0.2501]], "relaxed_in": "r²SCAN", "starting_structure": "a calculated one from the Alexandria database"}, "ground_state": {"method": "r²SCAN", "program": "our DFT code", "energy_above_hull_meV_per_atom": 17, "magnetic_order": "none"}, "notes_on_the_results": {"notes": ["Within 1.5 eV of the Fermi level the density of states, per eV and atom and averaged over about 0.1 eV, is highest (0.43) at the lower end of that range. Within 1.5 eV of the Fermi level it is lowest (0.16) at −0.50 eV.", "The rest of the states lies in shells that aren't named, such as most elements' outer s, or in no orbital, as between the atoms. At the Fermi level it is so large that the named shells are a poor description. Most metals' empty p shells aren't projected on, so their neighbours' counts and shares take in part of that weight."]}, "run_times": {"this_property": ["Our DFT code, r²SCAN single point with density of states (8 atoms, 9×9×9 k-mesh, 17×17×17 k-mesh for the density of states): 20 s on 16 vCPUs (AMD EPYC)."]}}